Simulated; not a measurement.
{"subject": "Zn₂SnO₄ with Ga on 6.25% of the Zn sites (1.5×10²¹ cm⁻³)", "series": ["Dopants on 6.25% of the Zn sites of Zn₂SnO₄ (1.5×10²¹ cm⁻³)", "Ga on Zn in Zn₂SnO₄"], "host": {"name": "Zn₂SnO₄", "space_group": "P4_122", "conventional_vectors_ang": {"a": [6.133, 0.0, 0.0], "b": [0.0, 6.133, 0.0], "c": [0.0, 0.0, 8.615]}, "about": "Its lattice was relaxed beforehand in our DFT code, with r²SCAN. It's an inverse spinel with its octahedral Zn and Sn ordered.", "conduction_edge_at": "Γ", "valence_edge_at": "0.56 of the way from Γ to Z"}, "cell": {"about": "One neutral dopant in a periodic cell with the undoped lattice, so the dopants form an ordered array, all of them substitutional, with no pairs, clusters or compensating defects. It doesn't show whether so much can be dissolved, or how much of it would be active in a real sample. In particular, one neutral dopant can't form a negative DX centre by taking another's electron.", "formula": "Zn15Sn8O32Ga", "nearest_dopants_apart_ang": 8.7, "vectors_ang": [[6.133, 6.133, 0.0], [-6.133, 6.133, 0.0], [0.0, 6.133, 8.615]]}, "structure": {"method": "r²SCAN in VASP 6.6.1 (our patched build), on a k-mesh of 3×3×3, through Γ, with our own optimiser. PBEsol first relaxed 12 starts with no symmetry in a cell of 56 atoms: the dopant on each of the 2 distinct sites, and on the best one or two, with its neighbours moved out or in, with a bond broken in either of two ways, and shaken. r²SCAN then relaxed the lowest few there, each with the symmetry that it nearly had, and the best once more with no symmetry and a bond stretched. A form with less symmetry is taken only if it's lower by about 0.03 eV. In r²SCAN, a dopant whose valence differs from the replaced atom's began with a moment, and unless one is given lost it, or was lower without it. A hybrid's own relaxation, which wasn't run, might trap a carrier that this leaves free.", "site": "Zn 4a, beside 6 O", "point_group": "2", "keeps_the_site's_symmetry": true, "dopant's_move_ang": 0.04, "bonds_ang": ["O 1.968", "O 1.968", "O 2.006", "O 2.006", "O 2.084", "O 2.084"], "the_replaced_atom's_bonds_ang": ["O 2.049", "O 2.049", "O 2.109", "O 2.109", "O 2.211", "O 2.211"], "atoms_near_the_dopant_ang": ["Ga 0.000 0.000 0.000", "O -1.478 -1.300 0.031", "O 1.478 -1.300 -0.031", "O 0.039 0.142 -2.001", "O -0.039 0.142 2.001", "O 1.492 1.453 -0.068", "O -1.492 1.453 0.068", "Zn -1.401 -1.424 2.177", "Zn 1.401 -1.424 -2.177", "Sn 3.079 0.005 0.001", "Sn -3.079 0.005 -0.001", "Sn -1.442 1.654 2.166", "Sn 1.442 1.654 -2.166", "Zn -1.540 -2.974 -1.085", "Zn 1.540 -2.974 1.085", "O -2.913 0.147 2.065", "O 2.913 0.147 -2.065", "Zn 1.566 0.136 3.223", "Zn -1.566 0.136 -3.223", "Zn 1.547 3.148 1.092", "Zn -1.547 3.148 -1.092", "O -0.068 -2.972 2.209", "O 0.068 -2.972 -2.209", "O 3.207 0.151 2.067", "O -3.207 0.152 -2.067", "O -0.062 3.143 2.215", "O 0.062 3.143 -2.215"], "other_forms": [{"energy_over_it_eV": 0.25, "site": "Zn 4c, beside 4 O", "point_group": "2", "keeps_the_site's_symmetry": true, "dopant's_move_ang": 0.02, "bonds_ang": ["O 1.880", "O 1.880", "O 1.909", "O 1.909"]}], "notes": ["Another site or form lies close, and the other methods might prefer it."]}, "lattice_strain": {"method": "r²SCAN in VASP 6.6.1 (our patched build): the doped cell's stress, less the undoped cell's and corrected for the plane waves' cutoff and the forces left on its atoms, over the host's stiffness. This is the strain that would free the cell, to first order, averaged over the dopant's orientations. It includes the free carriers' own effect. The bands below are at the undoped lattice, and the gap's further change is the undoped host's under this strain, in r²SCAN.", "known_error": "Against measured lattices, for 17 dopants in Si, Ge, diamond, GaAs, GaSb and two oxides, the median error in the strain over the dopants' density was 0.25 Å³, or 9%, with every sign right, which passed our check. In those oxides, Nb's in SrTiO₃ was 1% too large, and Sn's in In₂O₃ 37% too small. It has no layered host.", "mean_linear_strain_percent": 0.177, "by_axis_percent": {"across c": 0.122, "along c": 0.288}, "linear_strain_over_the_dopants'_density_ang3": 1.15, "gap's_further_change_eV": -0.025}, "bands": {"method": "Each method is a self-consistent run in VASP 6.6.1 (our patched build) on the structure above, with a Gaussian smearing of 0.08 eV and no spin–orbit coupling. Our own script unfolds its orbitals by projecting them on the host's Bloch states. A doped cell's band edge is where most of the weight of the host's edge state has gone, so the dopant's own states may lie in the gap beyond it. Where the dopant splits degenerate states, an edge or valley is the mean of those that fold onto one k-point of the cell. Changes are from the same cell with no dopant, and an edge's own shift is against the mean potential at the cores of the host's atoms beyond the dopant's neighbours. A share on an atom is that of the weight within all the atoms' spheres. Carriers count as free where over half of their orbital (or 35%, if that gives a whole number of them) lies on the host's few states nearest the edge, or nearly all on its nearest dozen, and the edge itself holds some. Two filled orbitals that share one such state evenly count as one. The plane waves reach 430 eV, with the PAW files Ga_d_GW, O_GW, Sn_d and Zn_GW. The undoped host's Fermi surface for that many carriers comes from fine k-meshes of its primitive cell, in the same method, at 0 K, and gives the rigid bands' values. The unfolded band's shift and slope at one pair of k-points then give the values with the dopant, and those with the same carriers in a uniform background in its place. Those points lie away from the array's Bragg planes, on HSE06's surface for the nearest of 0.5, 1, 2 or 3 carriers in the cell. An ordered array also slows an orbital just by mixing in the host's states that it folds nearby, as a random alloy wouldn't. So the slope is divided by that which the same mixture of up to 14 of the nearest would have in the rigid bands. The Fermi level and the edges keep the array's repulsion between those states, except among nearly level ones, whose mean is taken. The optical mass is ne²/ε₀ωp², with ωp unscreened, so a measured plasma edge lies lower by about √ε∞. It has no enhancement by phonons. None of these functionals has the carriers' dynamical screening, which narrows a real doped crystal's gap, and only the hybrid has part of their exchange. The absorption edge is the lowest vertical transition that the carriers don't block, whether or not it's allowed, with no excitons or band tails. The band that holds no carriers is taken to shift as its edge does. The array folds host states near the conduction edge onto each other, and the dopant's self-consistent potential mixes them. The scattering potential is the root-mean-square matrix element between those that first become nearly level, about 1.69 eV from the edge and 0.81 Å⁻¹ apart, times the cell's volume. Where a second band is nearly level at the same wavevector, the mean includes the element with it too, which may be zero by symmetry. In the Born approximation the rate of scattering between them goes as its square. It isn't a mobility, and says nothing of scattering between other states. It's left out where the dopant mixes them strongly with further levels.", "known_error": "The masses missed our check against measured plasma energies: for 10 pairs of host and dopant, HSE06's median error was 32%, and the meta-GGAs' 19 to 34%. In HSE06, Mo in In₂O₃ got no mass, and counts as a miss. P in Ge was within 1%, Sn in In₂O₃ about 10% too light, C in GaAs 45% too heavy, and Nb in SrTiO₃ 65% too light. Two labs' masses for Al in ZnO themselves differ by a factor of 1.8. The rise of the absorption edge, or of the Fermi level over the valence edge, missed our check: for 10 donors in oxides and GaN, HSE06's was always above the measured one, by a median of 0.24 eV, or 82%, and the meta-GGAs' by 0.23 to 0.29 eV. It had the right order in 39 of the 41 pairs of one lab's samples that differ by over 0.05 eV. The gap's narrowing by carriers missed our check: for Si in β-Ga₂O₃ and Zn in GaAs, HSE06 gave only about 12% of that inferred from measurements, and the meta-GGAs about 5%. In our tests on F in ZnO and Al in Si, a cutoff of 620 eV with finer grids moved the meta-GGAs' change of gap, Fermi level and mass by at most 1%. For Al in 54 atoms of Si, a finer k-mesh moved HSE06's by 3%, 1% and under 1%. The array's shape matters. For 147 dopants in two shapes of cell, scaled to one concentration, r²SCAN's change of gap differed by a median of 0.012 eV (28% of it), and for one in ten by over 0.04 eV, or more than its own size. Between two shapes of cell, for 120 donors and acceptors in r²SCAN, the dopant's effect on the Fermi level differed by a median of 0.006 eV (2% of its depth), and for one in ten by over 0.04 eV (9%). Its effect on the mass differed by under 4% of the mass for nine in ten. ", "HSE06, a screened hybrid": {"k_mesh": "2×2×2, shifted off Γ", "spin": "It was run without spin.", "outcome": "Each dopant gives 1 free electron to the host's conduction band, or 1.5×10²¹ cm⁻³.", "undoped_gap_eV": 3.226, "gap_change_eV": -0.187, "conduction_edge": {"shift_eV": -0.272, "weight_kept_percent": 99, "on_the_dopant_percent": 2.4}, "valence_edge": {"shift_eV": -0.085, "weight_kept_percent": 93, "on_the_dopant_percent": 0.1, "split_between": [{"shift_eV": -0.369, "weight_percent": 14}, {"shift_eV": -0.051, "weight_percent": 49}, {"shift_eV": 0.028, "weight_percent": 26}]}, "free_electrons": {"with_the_dopant": {"fermi_level_above_the_conduction_edge_eV": 1.436, "fermi_level_above_the_valence_edge_eV": 4.476, "absorption_edge's_rise_eV": 1.247, "optical_mass_in_electron_masses": 0.438, "unscreened_plasma_energy_eV": 2.2}, "undoped_in_a_uniform_background": {"gap_change_eV": -0.165, "fermi_level_above_the_conduction_edge_eV": 1.439, "absorption_edge's_rise_eV": 1.273, "optical_mass_in_electron_masses": 0.436, "unscreened_plasma_energy_eV": 2.21}, "undoped_with_rigid_bands": {"fermi_level_above_the_conduction_edge_eV": 1.385, "absorption_edge's_rise_eV": 1.383, "optical_mass_in_electron_masses": 0.45, "optical_mass_by_axis": {"across c": 0.456, "along c": 0.439}, "unscreened_plasma_energy_eV": 2.17, "states_at_the_fermi_level_per_eV_cm3": 2.2e+21}}, "band_at_the_fermi_surface": {"slope_over_the_undoped_band's": 1.03, "with_only_the_seven_nearest_put_down_to_the_array": 1.03, "with_the_array's_own_slowing": 1.03, "weight_kept_percent": 99, "on_the_dopant_percent": 1.7, "mostly_in_its_shell": "s", "on_the_replaced_atom_when_undoped_percent": 1.1}, "scattering_potential_for_electrons_eV_ang3": 22.0}, "r²SCAN, a meta-GGA": {"k_mesh": "4×4×4, shifted off Γ", "spin": "It was run without spin.", "outcome": "Each dopant gives 1 free electron to the host's conduction band, or 1.5×10²¹ cm⁻³.", "undoped_gap_eV": 2.006, "gap_change_eV": -0.043, "conduction_edge": {"shift_eV": -0.129, "weight_kept_percent": 99, "on_the_dopant_percent": 2.5}, "valence_edge": {"shift_eV": -0.086, "weight_kept_percent": 92, "on_the_dopant_percent": 0.2, "split_between": [{"shift_eV": -0.384, "weight_percent": 14}, {"shift_eV": -0.054, "weight_percent": 46}, {"shift_eV": 0.023, "weight_percent": 30}]}, "free_electrons": {"with_the_dopant": {"fermi_level_above_the_conduction_edge_eV": 1.387, "fermi_level_above_the_valence_edge_eV": 3.35, "absorption_edge's_rise_eV": 1.337, "optical_mass_in_electron_masses": 0.468, "unscreened_plasma_energy_eV": 2.13}, "undoped_in_a_uniform_background": {"gap_change_eV": -0.021, "fermi_level_above_the_conduction_edge_eV": 1.388, "absorption_edge's_rise_eV": 1.361, "optical_mass_in_electron_masses": 0.465, "unscreened_plasma_energy_eV": 2.14}, "undoped_with_rigid_bands": {"fermi_level_above_the_conduction_edge_eV": 1.38, "absorption_edge's_rise_eV": 1.374, "optical_mass_in_electron_masses": 0.467, "optical_mass_by_axis": {"across c": 0.473, "along c": 0.455}, "unscreened_plasma_energy_eV": 2.13, "states_at_the_fermi_level_per_eV_cm3": 2.2e+21}, "rigid_bands'_change_with_spin_orbit_coupling": {"fermi_level's_depth_eV": 0.0, "optical_mass_percent": 0}}, "band_at_the_fermi_surface": {"slope_over_the_undoped_band's": 1.0, "with_only_the_seven_nearest_put_down_to_the_array": 1.0, "with_the_array's_own_slowing": 1.0, "weight_kept_percent": 99, "on_the_dopant_percent": 1.8, "mostly_in_its_shell": "s", "on_the_replaced_atom_when_undoped_percent": 1.1}, "scattering_potential_for_electrons_eV_ang3": 19.0}, "TASK, a meta-GGA made for band gaps": {"k_mesh": "4×4×4, shifted off Γ", "spin": "It was run without spin.", "outcome": "Each dopant gives 1 free electron to the host's conduction band, or 1.5×10²¹ cm⁻³.", "undoped_gap_eV": 2.892, "gap_change_eV": -0.079, "conduction_edge": {"shift_eV": -0.172, "weight_kept_percent": 99, "on_the_dopant_percent": 2.5}, "valence_edge": {"shift_eV": -0.094, "weight_kept_percent": 92, "on_the_dopant_percent": 0.1, "split_between": [{"shift_eV": -0.406, "weight_percent": 13}, {"shift_eV": -0.064, "weight_percent": 45}, {"shift_eV": 0.018, "weight_percent": 31}]}, "free_electrons": {"with_the_dopant": {"fermi_level_above_the_conduction_edge_eV": 1.294, "fermi_level_above_the_valence_edge_eV": 4.107, "absorption_edge's_rise_eV": 1.207, "optical_mass_in_electron_masses": 0.481, "unscreened_plasma_energy_eV": 2.1}, "undoped_in_a_uniform_background": {"gap_change_eV": -0.055, "fermi_level_above_the_conduction_edge_eV": 1.301, "absorption_edge's_rise_eV": 1.237, "optical_mass_in_electron_masses": 0.477, "unscreened_plasma_energy_eV": 2.11}, "undoped_with_rigid_bands": {"fermi_level_above_the_conduction_edge_eV": 1.286, "absorption_edge's_rise_eV": 1.278, "optical_mass_in_electron_masses": 0.483, "optical_mass_by_axis": {"across c": 0.489, "along c": 0.472}, "unscreened_plasma_energy_eV": 2.1, "states_at_the_fermi_level_per_eV_cm3": 2.3e+21}}, "band_at_the_fermi_surface": {"slope_over_the_undoped_band's": 1.0, "with_only_the_seven_nearest_put_down_to_the_array": 1.0, "with_the_array's_own_slowing": 1.0, "weight_kept_percent": 99, "on_the_dopant_percent": 1.7, "mostly_in_its_shell": "s", "on_the_replaced_atom_when_undoped_percent": 0.9}, "scattering_potential_for_electrons_eV_ang3": 22.0}, "LAK, a meta-GGA made for gaps and bonding": {"k_mesh": "4×4×4, shifted off Γ", "spin": "It was run without spin.", "outcome": "Each dopant gives 1 free electron to the host's conduction band, or 1.5×10²¹ cm⁻³.", "undoped_gap_eV": 2.263, "gap_change_eV": -0.037, "conduction_edge": {"shift_eV": -0.122, "weight_kept_percent": 99, "on_the_dopant_percent": 2.6}, "valence_edge": {"shift_eV": -0.085, "weight_kept_percent": 92, "on_the_dopant_percent": 0.2, "split_between": [{"shift_eV": -0.384, "weight_percent": 14}, {"shift_eV": -0.054, "weight_percent": 46}, {"shift_eV": 0.024, "weight_percent": 30}]}, "free_electrons": {"with_the_dopant": {"fermi_level_above_the_conduction_edge_eV": 1.366, "fermi_level_above_the_valence_edge_eV": 3.592, "absorption_edge's_rise_eV": 1.322, "optical_mass_in_electron_masses": 0.463, "unscreened_plasma_energy_eV": 2.14}, "undoped_in_a_uniform_background": {"gap_change_eV": -0.008, "fermi_level_above_the_conduction_edge_eV": 1.366, "absorption_edge's_rise_eV": 1.351, "optical_mass_in_electron_masses": 0.461, "unscreened_plasma_energy_eV": 2.15}, "undoped_with_rigid_bands": {"fermi_level_above_the_conduction_edge_eV": 1.361, "absorption_edge's_rise_eV": 1.355, "optical_mass_in_electron_masses": 0.463, "optical_mass_by_axis": {"across c": 0.469, "along c": 0.45}, "unscreened_plasma_energy_eV": 2.14, "states_at_the_fermi_level_per_eV_cm3": 2.2e+21}}, "band_at_the_fermi_surface": {"slope_over_the_undoped_band's": 1.0, "with_only_the_seven_nearest_put_down_to_the_array": 1.0, "with_the_array's_own_slowing": 1.0, "weight_kept_percent": 99, "on_the_dopant_percent": 1.9, "mostly_in_its_shell": "s", "on_the_replaced_atom_when_undoped_percent": 1.1}, "scattering_potential_for_electrons_eV_ang3": 19.0}, "agreement": "The methods agree on the number of free carriers. At the undoped lattice the gap narrows in HSE06, r²SCAN, TASK and LAK. Against the rigid bands', the optical mass changes by no more than 8% in HSE06, r²SCAN, TASK and LAK."}, "run_times": ["PBEsol relaxation of a doped cell in VASP, 12 runs (56 atoms): 289 to 727 s each on 8 vCPUs (AMD EPYC).", "r²SCAN relaxation of a doped cell in VASP, 3 runs (56 atoms): 1,283 to 3,356 s each on 32 vCPUs (AMD EPYC, Intel Xeon).", "r²SCAN bands of the doped cell in VASP (56 atoms): 779 s on 32 vCPUs (AMD EPYC).", "r²SCAN stress of the doped cell in VASP (56 atoms): 690 s on 32 vCPUs (Intel Xeon).", "r²SCAN stress of the undoped cell in VASP (56 atoms): 788 s on 32 vCPUs (AMD EPYC).", "r²SCAN bands of the undoped cell in VASP (56 atoms): 653 s on 32 vCPUs (AMD EPYC).", "r²SCAN bands of the undoped cell with carriers in a uniform background in VASP (56 atoms): 586 s on 32 vCPUs (Intel Xeon).", "TASK bands of the doped cell in VASP (56 atoms): 837 s on 32 vCPUs (Intel Xeon).", "TASK bands of the undoped cell in VASP (56 atoms): 487 s on 32 vCPUs (AMD EPYC).", "TASK bands of the undoped cell with carriers in a uniform background in VASP (56 atoms): 807 s on 32 vCPUs (Intel Xeon).", "LAK bands of the doped cell in VASP (56 atoms): 809 s on 32 vCPUs (AMD EPYC).", "LAK bands of the undoped cell in VASP (56 atoms): 460 s on 32 vCPUs (AMD EPYC).", "LAK bands of the undoped cell with carriers in a uniform background in VASP (56 atoms): 578 s on 32 vCPUs (Intel Xeon).", "HSE06 bands of the doped cell in VASP (56 atoms): 2,788 s on 32 vCPUs (AMD EPYC).", "HSE06 bands of the undoped cell in VASP (56 atoms): 4,533 s on 32 vCPUs (AMD EPYC).", "HSE06 bands of the undoped cell with carriers in a uniform background in VASP (56 atoms): 3,535 s on 32 vCPUs (Intel Xeon)."]}